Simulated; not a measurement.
{"formula": "Nb3Br8", "space_group": "R-3m", "property": "the optical frequencies, with the atoms that move in each", "method": {"name": "lattice dynamics at Γ, starting from the crystal as relaxed in r²SCAN+rVV10", "program": "our DFT code", "run_in": "r²SCAN+rVV10", "as_run": ["Our DFT code calculated the vibrations at Γ from displacements in r²SCAN+rVV10, for the relaxed crystal, in its magnetic order."], "in_general": "The harmonic frequencies at the zone centre of the primitive cell are calculated in the ground state's own method and magnetic order, for a metal or an insulator. They leave out the longitudinal shift, anharmonicity and the rest of the zone, so they can't show that a crystal is stable. Against 15 or more crystals' measurements, r²SCAN's and HSE06's highest frequency was typically 2 or 3% off, more if soft. Our DFT code gives the force constants, or VASP the forces on displaced atoms, from which our own scripts take them. The scripts impose the crystal's symmetry and the acoustic sum rule, and find the modes."}, "notes": ["Our DFT code calculated the vibrations at Γ from displacements in r²SCAN+rVV10, for the relaxed crystal, in its magnetic order."], "values": {"lowest_optical_vibration_at_Γ_in_cm⁻¹": 20, "highest_vibration_at_Γ_without_the_longitudinal_shift_in_cm⁻¹": 308}, "structure": {"cell": {"a": 7.087, "c": 39.099}, "sites": [["Nb", "18h", 0.1343, 0.8657, 0.4154], ["Br", "6c", 0, 0, 0.2151], ["Br", "6c", 0, 0, 0.3648], ["Br", "18h", 0.1636, 0.8364, 0.9546], ["Br", "18h", 0.1666, 0.8334, 0.5398]], "relaxed_in": "r²SCAN+rVV10", "starting_structure": "a measured one from the Crystallography Open Database"}, "notes_on_the_results": {"notes": ["Optical vibrations at Γ in cm⁻¹, each with the element that has the largest share of its kinetic energy: 20 (×2, 68% Br), 44 (68% Br), 72 (×2, 98% Br), 72 (×2, 99% Br), 85 (×2, 91% Br), 89 (73% Br), 92 (×2, 89% Br), 93 (72% Br), 117 (×2, 86% Br), 119 (×2, 87% Br), 120 (98% Br), 120 (97% Br), 126 (99% Br), 128 (99% Br), 132 (×2, 88% Br), 133 (×2, 90% Br), 139 (100% Br), 140 (94% Br), 140 (99% Br), 142 (92% Br), 146 (×2, 93% Br), 147 (×2, 91% Br), 158 (×2, 89% Br), 160 (×2, 87% Br), 171 (96% Br), 171 (96% Br), 177 (×2, 95% Br), 177 (×2, 96% Br), 196 (87% Br), 200 (×2, 60% Nb), 200 (×2, 61% Nb), 201 (88% Br), 216 (72% Nb), 216 (71% Nb), 248 (×2, 79% Nb), 250 (×2, 78% Nb), 277 (81% Nb), 278 (83% Nb), 278 (×2, 69% Nb), 280 (×2, 69% Nb), 302 (61% Nb), 308 (60% Nb). In a polar crystal these are the transverse frequencies.", "Each element's frequency in cm⁻¹, if one of its atoms moved in every primitive cell, all in step, with the other atoms held, as a root mean square over sites and directions: Nb 221 and Br 149. The root mean square of all the frequencies at Γ, with the three acoustic ones as zero, is 171 cm⁻¹."]}, "run_times": {"this_calculation": ["Our DFT code, r²SCAN+rVV10 finite-difference Γ-point phonons with their ground state, 2 runs (22 atoms, spin-polarised): 42 min (81 k-points) and 71 min (338 k-points) on 16 vCPUs (AMD EPYC)."]}}